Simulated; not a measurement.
{"formula": "MgSnVF6", "space_group": "P-31c", "property": "magnetic ordering temperature, exchange couplings and magnons", "method": {"name": "r²SCAN+U (U = 1 eV on V) fit to collinear orders' energies, with a classical Monte Carlo", "program": "The DFT code and UppASD 6.0.2", "known_error": "On oxides and fluorides with a U it was mostly too low, and came within a quarter of the measured ordering temperature for 7 of 9 in our first test but only 1 of 11 in a second, where it gave 0.1 to 2 times the measured one, and it was far too high for a ferromagnetic iodide."}, "notes": ["These values belong to the calculated collinear order, which may well not be the real one, and another order would have others.", "The couplings are from the energies of collinear orders, with the relaxed crystal held. 10 runs were made, in cells of up to 36 atoms. The k-meshes have 24 to 48 points.", "The Curie–Weiss temperature is much rougher than an ordering temperature, and can have the wrong sign where couplings compete.", "A coupling's neighbours are the number of such pairs that an atom of its first site has, on average.", "With the same couplings, quantum spins S would have mean-field and Curie–Weiss temperatures (S + 1)/S times as large as these classical ones.", "With a U the couplings and magnons may still be too strong. Classical spins order too low, which can hide that in the temperature.", "The values leave out spin–orbit coupling.", "The remaining notes are on the crystal's structure and ground state.", "In our tests on five chlorides and bromides, the gap in r²SCAN with a U was up to 1.5 eV too narrow. We have tested no fluoride, whose gap may be several eV too narrow.", "r²SCAN+U can choose the wrong magnetic order, or give one to a crystal that really has none."], "caution": "The crystal's structure or ground state is in some doubt; see the notes after the results.", "structure": {"cell": {"a": 5.38, "c": 10.131}, "sites": [["Mg", "2c", "1/3", "2/3", 0.25], ["Sn", "2b", 0, 0, 0], ["V", "2d", "2/3", "1/3", 0.25], ["F", "12i", 0.0132, 0.3668, 0.1429]], "relaxed_in": "r²SCAN+U (U = 1 eV on V)", "starting_structure": "a calculated one from the Alexandria database"}, "values": {"curie_temperature_K": 0.48, "mean_field_temperature_K": 0.59, "curie_weiss_temperature_K": 0.59, "model_keeps_the_order": true, "magnon_bandwidth_meV": 0.19, "spin_wave_stiffness_meV_Å2": 1.0, "exchange_stiffness_pJ_per_m": 0.01, "mean_spins_with_what_they_induce_μB": {"V": 3.0}, "chief_couplings": [{"pair": "V–V", "distance_Å": 5.38, "neighbours": 6, "J_meV": 0.0}, {"pair": "V–V", "distance_Å": 5.94, "neighbours": 6, "J_meV": 0.0}, {"pair": "V–V", "distance_Å": 8.02, "neighbours": 6, "J_meV": 0.02}]}, "ground_state": {"method": "r²SCAN+U", "program": "dft", "energy_above_hull_meV_per_atom": 86, "magnetic_order": "ferromagnetic", "kind_of_order_is_decided_in_this_method": false}, "notes_on_the_results": {"notes": ["They are fitted to E = −Σ J e·e over pairs of unit vectors, so a positive J favours parallel spins. There are 3 couplings, out to 8.0 Å, which take in those of longer bonds. The fit misses the energies by 0.00 meV per spin, where those energies span 0.15 meV per spin.", "All of one atom's couplings add up to: V +0.15 meV.", "In the model this order is stable against every small turn, so no spiral, canting or other order lies lower.", "The magnons are from linear spin-wave theory without anisotropy. Their stiffness is the geometric mean of three principal values that run from 0.92 to 1.2 meV Å².", "The remaining notes are on the crystal's structure and ground state.", "The magnetic order is undecided, since the lowest states are too close to rank with confidence.", "The gap depends on the order: in r²SCAN+U and on the same k-points, another state, with opposed spins and no net moment, has a gap that is 0.13 eV wider."]}, "run_times": {"this_property": ["r²SCAN+U single point, 2 runs (18 atoms, 48 k-points, spin-polarised): 15 to 21 s each on 4 vCPUs (AMD EPYC).", "r²SCAN+U single point, 8 runs (36 atoms, spin-polarised): from 12 s to 30 s (both of those: 24 k-points) on 16 vCPUs (AMD EPYC), summing to 2.1 min.", "UppASD, classical Heisenberg Monte Carlo temperature scan with the model's ground state and spin waves (2 spins and 18 couplings per cell, supercells of some thousands of spins): 34 s on 16 vCPUs (AMD EPYC).", "Together these used 45 vCPU-minutes."]}}